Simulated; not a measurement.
{"formula": "Hf4ZnSnN2", "space_group": "P-6m2", "property": "orbital make-up of the electronic states", "method": {"name": "r²SCAN, with Löwdin's projections of the states", "program": "our DFT code", "known_error": "In our tests on 61 crystals, our DFT code and VASP agreed within 0.05 eV on a centre and 1 point on a share nine times in ten, but another choice of orbitals often changes a share by 10 to 60% of itself, and typically moves a centre by 0.1 eV, or by 0.3 for an early metal's d and 0.7 for a metal's p."}, "notes": ["Our DFT code projects the states on free atoms' orbitals, made orthogonal by Löwdin's method, and our own script averages over energy, so counts and shares are approximate.", "A shell's centre is the mean energy of the middle 80% of its filled states, over all its element's atoms, and its marks are the means around their 10% and 90% points. Its count includes its share of the bonds, so a formally empty shell has one too.", "What a shell has below the lowest energy that is counted, as in the 2s bands of N, O and F, is left out, so its count can be short.", "In our tests against measurement (in arXiv:1505.05245 and arXiv:2007.11150), r²SCAN put the d states of Zn and Cd 1.6 to 3.2 eV too high.", "Energies are from the Fermi level, and states are counted down to −12 eV, or −17 for Zn 3d and Sn 5s. A shell may have gaps between its marks, so its centre is a mean and needn't be a level. Weight in a distant band can pull a mark far out, and the centre too.", "Densities of states are of both spins, and are converged to about 5%, except beside narrow peaks and in dips. Those at the Fermi level are averaged over about 0.1 eV, so beside a steep edge they take in its tail.", "The rest of the states lies in shells that aren't named, such as most elements' outer s, or in no orbital, as between the atoms. Most metals' empty p shells aren't projected on, so their neighbours' counts and shares take in part of that weight.", "These states are calculated without spin–orbit coupling, which would split Hf 5d and Sn 5p."], "values": {"filled_shells": {"Hf 5d": {"electrons_per_atom": 2.9, "centre_eV": -3.14, "lower_mark_eV": -6.9, "upper_mark_eV": -0.6}, "Zn 3d": {"electrons_per_atom": 9.9, "centre_eV": -7.09, "lower_mark_eV": -7.3, "upper_mark_eV": -6.9}, "Sn 5s": {"electrons_per_atom": 1.3, "centre_eV": -8.21, "lower_mark_eV": -11.0, "upper_mark_eV": -3.9}, "Sn 5p": {"electrons_per_atom": 2.7, "centre_eV": -3.94, "lower_mark_eV": -8.4, "upper_mark_eV": -1.6}, "N 2p": {"electrons_per_atom": 4.0, "centre_eV": -5.96, "lower_mark_eV": -7.2, "upper_mark_eV": -4.5}}, "states_at_the_fermi_level_per_eV_per_atom": 0.28, "mean_states_per_eV_per_atom_in_ranges_from_the_fermi_level": {"−1.5 to 0 eV": 0.4, "−0.3 to 0 eV": 0.35, "0 to 0.3 eV": 0.34, "0 to 1.5 eV": 0.45}, "shares_at_the_fermi_level_percent": {"Hf 5d": 75, "Sn 5p": 10, "N 2p": 5, "Sn 5s": 1, "Zn 3d": 1, "the rest": 8}, "states_at_the_fermi_level_per_eV_per_atom_of_its_element": {"Hf 5d": 0.42, "Zn 3d": 0.015, "Sn 5s": 0.029, "Sn 5p": 0.22, "N 2p": 0.057}}, "structure": {"cell": {"a": 3.241, "c": 14.109}, "sites": [["Hf", "2g", 0, 0, 0.3312], ["Hf", "2h", "1/3", "2/3", 0.1551], ["Zn", "1a", 0, 0, 0], ["Sn", "1d", "1/3", "2/3", 0.5], ["N", "2i", "2/3", "1/3", 0.2405]], "relaxed_in": "r²SCAN", "starting_structure": "a calculated one from the Open Quantum Materials Database"}, "ground_state": {"method": "r²SCAN", "program": "our DFT code", "energy_above_hull_meV_per_atom": 98, "magnetic_order": "none"}, "notes_on_the_results": {"notes": ["Within 1.5 eV of the Fermi level the density of states, per eV and atom and averaged over about 0.1 eV, is highest (0.66) at −0.95 eV. It stays above half of that from −2.53 to −0.78 eV, which reaches beyond those 1.5 eV. Within 1.5 eV of the Fermi level it is lowest (0.22) at −0.60 eV."]}, "run_times": {"this_property": ["Our DFT code, r²SCAN single point with density of states (8 atoms, 507 k-points, 2,645-point k-mesh for the density of states): 67 s on 4 vCPUs (AMD EPYC)."]}}